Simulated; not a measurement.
{"formula": "AgSeS", "space_group": "P2/m", "property": "band gap", "method": {"name": "HSE06, without phonons or spin–orbit coupling", "program": "dft", "known_error": "In our tests HSE06 closed several narrow gaps, of up to 0.3 eV, and an optical one of 0.75 eV. A zero can also be false where the real crystal has a lower symmetry."}, "notes": ["The calculation keeps the crystal's symmetry, so it could miss a gap that needs orbitals or charges to order, or atoms to pair."], "caution": "The crystal's structure or ground state is in some doubt; see the notes after the results.", "structure": {"cell": {"a": 5.354, "b": 4.086, "c": 6.726, "beta": 109.33}, "sites": [["Ag", "1a", 0, 0, 0], ["Ag", "1h", 0.5, 0.5, 0.5], ["Se", "2m", 0.1585, 0, 0.4191], ["S", "2n", 0.3589, 0.5, 0.0682]], "relaxed_in": "r²SCAN", "starting_structure": "a calculated one from the Alexandria database"}, "values": {"band_gap_eV": 0.0}, "ground_state": {"method": "r²SCAN", "program": "dft", "energy_above_hull_meV_per_atom": 43, "band_gap_eV": 0.0, "magnetic_order": "none"}, "notes_on_the_results": {"notes": ["The remaining notes are on the crystal's structure and ground state.", "Another structure of this formula, one from Alexandria in space group P2/m too but with its atoms arranged differently, lies 28 meV per atom below the crystal."]}, "run_times": {"this_property": ["HSE06 single point with band energies (6 atoms, 120 k-points, bands at 9 k-points): 16 s on 16 vCPUs (AMD EPYC).", "HSE06 single point (6 atoms, 120 k-points): 13 s on 16 vCPUs (AMD EPYC).", "Together these used 7.7 vCPU-minutes."]}}